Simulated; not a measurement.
{"formula": "Cs2IrCl2F4", "space_group": "I4/mmm", "property": "refractive index and optical absorption", "method": {"name": "r²SCAN+rVV10 by independent particles, moved to HSE06's gap, without excitons, local fields, phonons or spin–orbit coupling", "program": "dft", "known_error": "We have no test on magnets, and in our tests on 54 other crystals with direct gaps over 1.2 eV, it missed the refractive index measured below the gap by 3% on average."}, "notes": ["Spin–orbit coupling, which is left out, may change the gap and this spectrum.", "The onsets share the error of HSE06's gap. In our one test on a magnet of a 4d or 5d metal HSE06's gap was about 2 eV wider than the measured one, and in 44 magnetic insulators of 3d metals it missed by 0.7 eV on average.", "Coordinates of k are in the reciprocal axes of the conventional cell.", "The remaining notes are on the crystal's structure and ground state.", "Without a U, the gap in r²SCAN+rVV10 of a compound with moments on an open d shell can be several times too narrow.", "With spin–orbit coupling a gap in r²SCAN+rVV10 is usually too narrow, so it needn't be nearer the real one than the gap without.", "The magnetic orders were compared without spin–orbit coupling, which is strong on Ir, and can change which is lowest.", "r²SCAN+rVV10 can choose the wrong magnetic order, or give one to a crystal that really has none."], "caution": "Some of these results are doubtful; see the notes after them.", "structure": {"cell": {"a": 6.937, "c": 8.253}, "sites": [["Cs", "4d", 0, 0.5, 0.25], ["Ir", "2a", 0, 0, 0], ["Cl", "4e", 0, 0, 0.2838], ["F", "8h", 0.1972, 0.1972, 0]], "relaxed_in": "r²SCAN+rVV10", "starting_structure": "a calculated one from the Alexandria database"}, "values": {"refractive_index_at_long_wavelengths": 1.71, "electronic_permittivity": 2.94, "refractive_index_at_589_nm": 1.75, "refractive_index_at_589_nm_by_polarisation": {"across c": 1.7, "along c": 1.84}, "birefringence_at_long_wavelengths": 0.137, "birefringence_at_589_nm": 0.139, "abbe_number": null, "onset_of_direct_absorption_at_1_per_μm_eV": 5.08, "onset_above_band_gap_eV": 3.13, "onset_of_direct_absorption_at_10_per_μm_eV": 5.78, "direct_absorption_at_589_nm_per_μm": 0.3, "efficiency_of_an_ideal_solar_cell_0.5_μm_thick_by_direct_absorption_percent": 3.1}, "ground_state": {"method": "r²SCAN+rVV10", "program": "dft", "energy_above_hull_meV_per_atom": 5, "magnetic_order": "ferromagnetic", "kind_of_order_is_decided_in_this_method": false}, "notes_on_the_results": {"notes": ["Every transition is moved up by 1.42 eV, which makes the least direct gap 1.95 eV, as in HSE06. That is also its band gap.", "The transition across r²SCAN+rVV10's least direct gap, at the zone-boundary point k = (0, 0, 1), is forbidden or nearly so: its Kane energy 2|p|²/m is under 0.01 eV. No transition at that point up to 3.0 eV higher has a mean Kane energy of 1 eV.", "Direct absorption that is under 1 per μm, but can still matter in a thick piece, begins at the least direct gap of 1.95 eV.", "The polarisations' onsets lie close together: their spread, from where one reaches 1 per μm to where all do, is 0.03 eV.", "Up to 9 eV, the mean ε₂, smoothed by 0.1 eV, has peaks of 0.17 at 5.3 eV, 3.6 at 6.0 eV and 3.1 at 6.4 eV.", "Light of 589 nm lies above the direct gap, so the index there is the real part of a complex one, which we haven't tested and which can change fast with the wavelength. The mean index rises by 0.0049 from 656 to 486 nm, for an Abbe number of 151.6, which doesn't count, since the crystal absorbs at or near those wavelengths.", "Sunlight (AM1.5G) offers 15.6 mA/cm² above the band gap of 1.95 eV, of which a film 500 nm thick on a mirror, with no reflection at its front, absorbs 2.1. With only the radiative loss of a perfect absorber with that gap, a film's efficiency would be 3.1%. That is as uncertain as the absorption near the edge.", "The shift exceeds the gap that it corrects, so the strength of the absorption near the edge is uncertain. Where that absorption is strong, the index is uncertain too, even at long wavelengths. In a magnet one shift for all transitions is crude, and those within an ion's own shell, which colour many such crystals, are missing. If p, d or f levels of Ir form a band edge, spin–orbit coupling mixes them, which can brighten a weak or forbidden transition, though not one that parity forbids.", "The remaining notes are on the crystal's structure and ground state.", "The magnetic order is undecided, since the lowest states are too close to rank with confidence.", "The gap depends on the order: in r²SCAN+rVV10 and on the same k-points, another state, with opposed spins and no net moment, has a gap that is 0.11 eV wider.", "Spin–orbit coupling takes the ground state's largest spin moment from 0.52 to 0.36 μB."]}, "run_times": {"this_property": ["HSE06 single point with band energies (9 atoms, 45 k-points, bands at 5 k-points, spin-polarised): 33 s on 16 vCPUs (Intel Xeon).", "r²SCAN+rVV10 single point with independent-particle optics (9 atoms, 192 k-points, 48-point k-mesh for the optics, 82 bands, k·p interpolation between the k-points, spin-polarised): 34 s on 4 vCPUs (AMD EPYC).", "r²SCAN+rVV10 single point with independent-particle optics (9 atoms, 192 k-points, 1 k-point for the optics, 19 empty bands, spin-polarised): 30 s on 4 vCPUs (AMD EPYC).", "Together these used 13 vCPU-minutes."]}}